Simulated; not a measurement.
{"formula": "Sr3Pt2Zn3", "space_group": "Cmcm", "property": "plasma frequency and Fermi velocity", "method": {"name": "r²SCAN", "program": "The DFT code and BoltzTraP2 26.3.1", "known_error": "In our tests on 28 metals, its plasma frequencies missed the measured ones by 13% in the median and were mostly too high, most of all in the magnets Fe and FeSn, at 1.7 and 2.6 times the measured."}, "notes": ["BoltzTraP2 interpolated the bands from 652 irreducible k-points. The sums over the Fermi surface are at 300 K, without spin–orbit coupling. The plasma frequency is Drude's, unscreened. All electrons are taken to have one mean free path λ, which isn't calculated. Correlations that make electrons heavier are left out."], "structure": {"cell": {"a": 4.399, "b": 11.295, "c": 15.839}, "sites": [["Sr", "4c", 0, 0.1383, 0.25], ["Sr", "8f", 0, 0.4299, 0.1042], ["Pt", "8f", 0, 0.2803, 0.6089], ["Zn", "4c", 0, 0.8332, 0.25], ["Zn", "8f", 0, 0.1615, 0.0357]], "relaxed_in": "r²SCAN", "starting_structure": "a calculated one from the Alexandria database"}, "values": {"plasma_frequency_eV": 3.06, "rms_fermi_velocity_1e5_m_per_s": 4.23, "resistivity_times_mean_free_path_1e-16_ohm_m2": 24.1, "lowest_plasma_frequency_eV": 2.32, "highest_plasma_frequency_eV": 3.57, "resistivity_times_mean_free_path_along_best_axis_1e-16_ohm_m2": 19.0, "resistivity_times_mean_free_path_along_worst_axis_1e-16_ohm_m2": 32.7}, "ground_state": {"method": "r²SCAN", "program": "dft", "energy_above_hull_meV_per_atom": 0, "magnetic_order": "none"}, "notes_on_the_results": {"notes": ["The plasma frequency is 3.57 eV along a, 3.16 along c and 2.32 along b, with a root mean square of 3.06. On their own k-mesh, these sums have 0.49 states per eV and atom at the Fermi level.", "The resistivity times λ is 19.0 × 10⁻¹⁶ Ω m² along a, 24.3 along c and 32.7 along b, with a harmonic mean of 24.1."]}, "run_times": {"this_property": ["r²SCAN single point with band energies, 7 runs (16 atoms, 120 k-points): from 15 s (bands at 50 k-points) to 68 s (bands at 258 k-points) on 16 vCPUs (AMD EPYC), summing to 5.4 min.", "BoltzTraP2, band interpolation and Boltzmann transport, 4 runs (16 atoms, 9 bands): from 2 s (50 irreducible k-points) to 6 s (652 irreducible k-points) on 4 vCPUs (AMD EPYC), summing to 14 s.", "Together these used 88 vCPU-minutes."]}}